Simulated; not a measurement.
{"material": "amorphous Bi₆₁La₂₅Si₁₄ oxide", "family": "optical oxide films and glasses", "design": {"base": "Bi", "second": "La", "second_percent": 25, "third": "Si", "third_percent": 14, "fourth": null, "fourth_percent": 0}, "nominal_atomic_percent": {"Bi": 23.74, "La": 9.73, "O": 61.09, "Si": 5.45}, "method": "One cell of this glass, which learned potentials quenched from the melt and DFT then relaxed. One cell's values scatter about the glass's. Springs kept the hot anions from pairing. So fast a quench leaves more disorder than a real glass has, and the composition may really crystallise or unmix. VASP then calculated the cells in r²SCAN+rVV10 at one k-point, without spin. A cell counts as relaxed if no force is over 0.15 eV/Å. A learned potential proposes how the ions follow a strain or a field, and directions in which it slides are pinned. That can leave one cell's modulus a fifth too high. The moduli are Voigt's averages, an upper bound. Neighbours are counted within 1.32 times the cation's usual distance to its three nearest anions, and their means are over the cations. The mean bond length averages each kind of bond's median. The formation energy is from the elements' crystals and molecules, whose runs had their own cutoff and k-meshes, with no correction. ε∞ and the Born charges are plain r²SCAN's. ε∞ and the Born charges are from our DFT code, by perturbation theory on a 3×3×3 mesh, and the ions' part of κ from its r²SCAN+rVV10 forces at one k-point. For the charges and the ions' part, our DFT code first relaxed each cell's atoms and volume again, in r²SCAN+rVV10. ε∞, the other values and any relaxed structure shown are of the cells as VASP had relaxed them. The spectrum is VASP's r²SCAN+U, with a U of 3 eV on La's 4f shell, in Dudarev's form. It is of independent electrons on a 2×2×2 mesh, with the empty bands raised by HSE06's shift from r²SCAN+U's levels. Tauc's line is fitted where α is 30,000 to 200,000 per cm, and no gap is given where it ends well below the cells' lowest transitions. The index is at 633 nm, from our DFT code's ε∞, with that spectrum's dispersion.", "check_against_measurements": {"summary": "Against measurements on dense films and bulk glasses of oxides and oxynitrides, this method's mean error, and its root-mean-square error in a change, were: density 1% low and 5% (45 cases); Young's modulus 18% low and 21% (29 cases); index 1% high and 3% (34 cases); dielectric constant κ 3% low and 37% (76 cases); Tauc gap 13% low and 23% (31 cases, and 1 with no value). Over amorphous materials of all sorts, they were 1% high and 2% for 50 bond lengths, and 1% high and 13% for 53 coordination numbers. No formation energy or thermal conductivity was compared. Those cases had ε∞, the Born charges and the forces from VASP, so the index and κ with our DFT code's haven't been compared with measurements. Those cases had no U on La, so the Tauc gap and the index with it haven't been compared with measurements.", "properties": {"density": {"bar": "met", "least_change_taken_as_resolved": "12%"}, "Young's modulus": {"bar": "missed, with an error in a change of 21% (23% among films), against a bar of 11% and 64% for predicting no change", "least_change_taken_as_resolved": "26%"}, "refractive index": {"bar": "missed, with an error in a change of 4.1% among films, against a bar of 3.5% and 19% for predicting no change", "least_change_taken_as_resolved": "7%"}, "dielectric constant κ": {"bar": "missed, with an error in a change of 37% (45% among films), against a bar of 15% and 90% for predicting no change", "least_change_taken_as_resolved": "57%"}, "Tauc gap": {"bar": "missed, with an error in a change of 23%, against a bar of 9% and 39% for predicting no change", "least_change_taken_as_resolved": "26%"}, "mean bond length": {"bar": "missed, with an error in a change of 2.7% among films, against a bar of 2% and 22% for predicting no change", "least_change_taken_as_resolved": "4%"}, "mean coordination number": {"bar": "missed, with an error in a change of 13% (15% among films), against a bar of 10% and 69% for predicting no change", "least_change_taken_as_resolved": "17%"}}}, "atoms_in_the_cell": {"Bi": 23, "La": 9, "O": 60, "Si": 6}, "density_g_per_cm3": 7.113, "youngs_modulus_gpa": null, "mean_coordination": 5.184, "mean_bond_length_angstrom": 2.25, "formation_energy_ev_per_atom": -2.197, "static_dielectric_constant": 20.033, "refractive_index": 2.174, "tauc_gap_ev": 3.589, "bulk_modulus_gpa": null, "shear_modulus_gpa": null, "electronic_dielectric_constant": 4.46, "hse06_gap_between_levels_at_gamma_ev": 3.65, "failures": [], "structure_from_the_learned_potential": {"cubic_cell_side_angstrom": 12.049, "positions_angstrom": {"Bi": [[2.894, 0.814, 2.021], [5.624, 9.791, 3.401], [10.365, 8.849, 6.737], [6.724, 5.879, 3.055], [11.569, 6.569, 0.589], [10.762, 9.329, 10.683], [6.354, 0.926, 0.091], [7.167, 2.408, 3.471], [0.256, 10.393, 2.244], [10.406, 11.831, 5.25], [3.575, 4.869, 6.28], [1.748, 3.753, 9.628], [0.542, 0.649, 11.431], [0.071, 6.686, 4.676], [8.382, 3.655, 11.829], [3.675, 9.6, 0.637], [3.875, 9.926, 9.224], [4.536, 0.633, 5.768], [10.847, 3.284, 7.196], [5.742, 7.622, 6.047], [4.529, 1.675, 9.127], [1.191, 11.914, 7.983], [7.077, 10.865, 8.217]], "La": [[1.589, 7.213, 8.385], [3.2, 6.614, 2.936], [9.225, 0.103, 1.666], [1.25, 1.785, 4.827], [5.691, 6.645, 9.478], [4.14, 3.932, 0.4], [9.207, 8.404, 2.751], [1.963, 9.72, 5.374], [10.305, 3.969, 3.219]], "O": [[8.011, 4.618, 4.777], [11.506, 0.035, 1.084], [7.013, 1.383, 5.485], [2.257, 5.934, 5.053], [10.356, 10.552, 3.221], [3.581, 1.839, 4.352], [1.784, 2.76, 0.407], [11.735, 10.469, 6.319], [1.851, 4.782, 7.785], [7.306, 5.712, 11.022], [7.394, 3.477, 7.13], [9.034, 10.509, 6.087], [3.804, 3.643, 9.869], [4.454, 1.629, 0.935], [4.689, 8.419, 2.114], [7.248, 1.004, 8.12], [4.276, 9.167, 4.885], [2.5, 7.492, 0.572], [7.02, 8.094, 3.933], [5.63, 8.877, 8.729], [5.617, 10.01, 11.803], [1.163, 8.178, 3.62], [4.93, 5.136, 2.176], [3.316, 7.811, 10.035], [9.376, 1.789, 6.674], [5.022, 11.508, 8.187], [0.406, 7.852, 6.442], [9.7, 6.713, 11.567], [6.889, 0.685, 2.163], [1.854, 5.726, 10.65], [8.573, 1.502, 12.032], [8.236, 3.997, 1.865], [7.769, 7.098, 1.302], [7.577, 10.822, 10.287], [8.116, 10.129, 0.782], [0.514, 2.849, 2.809], [9.57, 4.992, 6.861], [11.529, 4.237, 0.953], [11.088, 8.882, 0.744], [10.599, 6.454, 2.492], [0.925, 11.631, 3.932], [10.237, 8.001, 4.858], [2.598, 9.329, 7.669], [4.421, 6.044, 11.399], [2.155, 11.742, 0.286], [1.972, 4.911, 1.814], [4.32, 2.203, 7.146], [2.497, 11.984, 6.265], [9.187, 1.827, 3.395], [0.149, 1.339, 6.931], [4.21, 6.535, 7.448], [11.489, 3.452, 5.256], [0.052, 10.94, 10.349], [12.044, 7.998, 9.812], [5.068, 6.154, 4.709], [7.511, 8.249, 10.983], [6.346, 3.053, 11.766], [2.409, 1.255, 9.209], [7.11, 6.076, 7.017], [3.822, 10.945, 2.361]], "Si": [[7.208, 9.797, 11.525], [7.746, 1.901, 6.86], [8.098, 6.902, 11.786], [0.949, 3.687, 1.472], [8.014, 4.852, 6.416], [2.972, 6.764, 11.259]]}}, "structure_relaxed_by_dft": {"cubic_cell_side_angstrom": 11.882, "positions_angstrom": {"Bi": [[2.844, 0.858, 1.975], [5.554, 9.683, 3.247], [10.213, 8.673, 6.801], [6.625, 5.764, 3.057], [11.491, 6.425, 0.535], [10.54, 9.179, 10.542], [6.306, 0.815, 0.043], [7.01, 2.315, 3.375], [0.324, 10.172, 2.194], [10.29, 11.814, 5.42], [3.535, 4.804, 6.122], [1.746, 3.629, 9.473], [0.571, 0.685, 11.198], [11.864, 6.561, 4.616], [8.329, 3.559, 11.591], [3.544, 9.531, 0.563], [3.837, 9.851, 9.103], [4.54, 0.525, 5.656], [10.779, 3.272, 7.171], [5.671, 7.622, 5.962], [4.546, 1.697, 8.94], [1.154, 11.614, 7.903], [7.044, 10.713, 8.061]], "La": [[1.572, 7.064, 8.237], [3.117, 6.56, 2.847], [9.193, 0.061, 1.702], [1.296, 1.741, 4.777], [5.552, 6.502, 9.344], [4.204, 3.876, 0.317], [9.124, 8.249, 2.697], [1.901, 9.577, 5.266], [10.153, 3.873, 3.179]], "O": [[8.015, 4.57, 4.756], [11.454, 0.075, 1.067], [6.903, 1.35, 5.449], [2.189, 5.966, 4.976], [10.263, 10.296, 3.093], [3.586, 1.736, 4.166], [1.846, 2.742, 0.366], [11.594, 10.335, 6.452], [1.709, 4.618, 7.578], [7.161, 5.547, 10.881], [7.292, 3.487, 7.09], [8.911, 10.49, 6.362], [3.844, 3.756, 9.615], [4.523, 1.65, 1.059], [4.623, 8.276, 1.996], [7.141, 1.038, 8.095], [4.199, 9.059, 4.771], [2.252, 7.49, 0.564], [6.9, 7.98, 3.917], [5.545, 8.743, 8.571], [5.552, 9.972, 11.655], [1.031, 8.089, 3.514], [4.807, 4.987, 2.205], [3.226, 7.764, 9.913], [9.251, 1.793, 6.623], [4.922, 11.401, 7.958], [0.362, 7.756, 6.372], [9.542, 6.642, 11.383], [6.822, 0.537, 2.156], [1.79, 5.667, 10.496], [8.495, 1.395, 11.852], [8.071, 3.881, 1.81], [7.605, 6.951, 1.306], [7.565, 10.659, 10.153], [8.049, 9.912, 0.798], [0.557, 2.786, 2.757], [9.497, 4.998, 6.91], [11.307, 4.052, 0.836], [10.999, 8.715, 0.737], [10.508, 6.303, 2.465], [0.85, 11.445, 3.961], [10.004, 7.9, 4.87], [2.494, 9.273, 7.58], [4.312, 6.091, 11.394], [2.292, 11.644, 0.08], [1.79, 4.958, 1.729], [4.324, 2.202, 6.938], [2.467, 11.825, 6.167], [9.067, 1.763, 3.404], [11.853, 1.162, 6.798], [4.091, 6.44, 7.367], [11.377, 3.422, 5.207], [0.013, 10.79, 10.132], [11.808, 7.865, 9.591], [4.968, 6.077, 4.693], [7.322, 8.088, 10.818], [6.296, 2.948, 11.435], [2.383, 1.367, 9.038], [7.041, 6.072, 6.954], [3.674, 10.761, 2.361]], "Si": [[7.121, 9.641, 11.369], [7.62, 1.913, 6.811], [7.942, 6.762, 11.623], [0.917, 3.623, 1.4], [7.959, 4.846, 6.386], [2.847, 6.735, 11.14]]}}, "notes_on_the_results": {"why_null": "Values of youngs_modulus_gpa, bulk_modulus_gpa and shear_modulus_gpa that aren't known to be sound are left out."}, "run_times": ["r²SCAN response to a field in our DFT code, 8 runs (98 to 103 atoms): 40 to 48 s each on one H100.", "r²SCAN+rVV10 relaxation in our DFT code, 4 runs (98 to 103 atoms): 117 to 550 s each on 8 vCPUs (AMD EPYC, Intel Xeon).", "r²SCAN+rVV10 force constants in our DFT code, along moves proposed by the learned potential PET-MAD-S 1.6, 4 runs (98 to 103 atoms): 186 to 487 s each on 8 vCPUs (AMD EPYC, Intel Xeon)."]}